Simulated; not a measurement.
{"formula": "LiNbO3", "space_group": "C2/c", "property": "electric field gradients and quadrupole couplings", "method": {"name": "r²SCAN", "program": "dft", "known_error": "In our tests on 74 crystals, 83 quadrupole couplings of various elements lay typically 10% from the measured ones, and within 25% four times in five, though small ones can be far off."}, "notes": ["The gradients are for atoms at rest. Vzz is the tensor's principal value of largest size. A coupling is the size of eQVzz/h, for the isotope's tabulated quadrupole moment Q (Stone, IAEA, INDC(NDS)-0833, 2021). A site's number counts its element's sites in the structure's order.", "The remaining notes are on the crystal's structure and ground state.", "In a wide-gap oxide of Ti, V, Nb, Ta, Mo or W, the gap in r²SCAN is typically 0 to 15% below the measured edge of absorption, by our tests."], "values": {"sites": {"Li1": {"Vzz_1e21_V_per_m2": 0.27, "asymmetry": 0.01, "isotope": "7Li", "quadrupole_coupling_size_MHz": 0.26, "highest_NQR_line_MHz": 0.13}, "Li2": {"Vzz_1e21_V_per_m2": -0.084, "asymmetry": 0.75, "isotope": "7Li", "quadrupole_coupling_size_MHz": 0.081, "highest_NQR_line_MHz": 0.044}, "Nb": {"Vzz_1e21_V_per_m2": 4.92, "asymmetry": 0.1, "Vzz_axis": "towards a neighbouring O", "isotope": "93Nb", "quadrupole_coupling_size_MHz": 38.0, "highest_NQR_line_MHz": 6.33}, "O1": {"Vzz_1e21_V_per_m2": 0.87, "asymmetry": 0.78, "isotope": "17O", "quadrupole_coupling_size_MHz": 0.539, "highest_NQR_line_MHz": 0.148}, "O2": {"Vzz_1e21_V_per_m2": -1.84, "asymmetry": 0.44, "isotope": "17O", "quadrupole_coupling_size_MHz": 1.14, "highest_NQR_line_MHz": 0.33}, "O3": {"Vzz_1e21_V_per_m2": -1.22, "asymmetry": 0.4, "isotope": "17O", "quadrupole_coupling_size_MHz": 0.756, "highest_NQR_line_MHz": 0.22}}}, "measured": ["Measured on LiNbO3 (R3c): quadrupole coupling 22.02 MHz (for Nb, for ⁹³Nb)."], "structure": {"cell": {"a": 5.592, "b": 8.769, "c": 9.816, "beta": 93.44}, "sites": [["Li", "4e", 0, 0.1309, 0.25], ["Li", "4e", 0, 0.7483, 0.25], ["Nb", "8f", 0.2508, 0.4268, 0.0136], ["O", "8f", 0.0616, 0.0455, 0.6172], ["O", "8f", 0.079, 0.4212, 0.6007], ["O", "8f", 0.194, 0.2493, 0.1245]], "relaxed_in": "r²SCAN", "starting_structure": "a calculated one from the Materials Project"}, "ground_state": {"method": "r²SCAN", "program": "dft", "energy_above_hull_meV_per_atom": 54, "magnetic_order": "none"}, "notes_on_the_results": {"notes": ["Among the atoms of Nb, Vzz lies along 2 different directions.", "By Löwdin's projections, Nb's d orbitals hold 3.05 electrons, and dxy + dx²−y² − (dxz + dyz)/2 − dz² is +0.06, with z along the axis of Vzz. These counts move charge from anions to cations, so they compare only between sites with like neighbours, and to about 0.03 electron. A positive imbalance makes Vzz more positive, but uneven p orbitals, which aren't counted, often outweigh it.", "The remaining notes are on the crystal's structure and ground state.", "The crystal lies 54 meV per atom above another structure of this formula, a measured one (COD 2101175) in space group R3c."]}, "run_times": {"this_property": ["r²SCAN single point with electric field gradients (20 atoms, 180 k-points): 7 s on 16 vCPUs (AMD EPYC).", "r²SCAN single point (20 atoms, 180 k-points): 11 s on 16 vCPUs (AMD EPYC).", "Together these used 4.8 vCPU-minutes."]}}